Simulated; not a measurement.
{"material": "perovskite SrTiO₃ with 3 Ba for Sr in 8 formula units, with its cations in a quasi-random order, stress-free", "wanted": "its permittivity, soft modes and gap, as a capacitor's dielectric", "series": ["perovskite SrTiO₃ with n times 1 Ba for Sr, with its cations in a quasi-random order, stress-free: the share changes", "perovskite SrTiO₃ with 3 M for Sr in 8 formula units, with its cations in a quasi-random order, stress-free: M changes"], "method": "Plane-wave PAW DFT in VASP 6.6.1 (a patched build, r10), at 0 K and without spin, in a neutral periodic cell, Sr₅Ba₃Ti₈O₂₄. It has a cutoff of 600 eV, mostly the GW potentials, a correction for Pulay stress, and 8 k-points, moved a quarter of a step off Γ. Its cations' order is the one in that cell whose pair correlations are nearest to a random alloy's. The learned potential PET-MAD searched for distortions from 34 shaken starts, and PBEsol relaxed its lowest 2 minima and went on from the lowest. As the cell repeats, its added Ba atoms form endless sheets of sites under 4 Å apart. Each functional relaxed the atoms and the lattice itself, and went on downhill wherever a vibration at Γ was unstable, alone or with a strain, whose stiffness was taken from the learned potential. So only distortions with this cell's period were tried. Force constants are by central differences: along all 117 directions in PBEsol, and along the soft and polar ones (23 in r²SCAN+rVV10 and 17 in the LDA) in the others, with PBEsol's between the rest. Optical permittivities and Born charges are by perturbation theory, which VASP doesn't have for meta-GGAs. So each permittivity that is labelled r²SCAN+rVV10 has that functional's structure and forces, but PBEsol's optical part and Born charges on that structure. For fields of 1 MV/cm, the atoms are relaxed at fixed strain under the field's forces on their zero-field Born charges, with the symmetry that the field leaves. Gaps are on a finer mesh through Γ. A hybrid's is for the r²SCAN+rVV10 structure, as PBEsol's gap there plus the hybrid's change from it on a coarse mesh. The dielectric-dependent hybrid is PBE0 with its share of exact exchange set to 1 over PBEsol's mean optical permittivity there.", "definitions": "Permittivities are relative and at fixed strain, for one domain with classical ions at 0 K, and have no part from moving walls, hopping defects or carriers. a, b and c are the conventional axes of the ideal perovskite structure, as this cell deforms them. Where it shears them, values along a, b and c are along the three perpendicular directions that lie nearest to them. A mean is a third of the trace. A numerical range is for every force constant being 0.1 eV/Å² stiffer or softer, and a permittivity is given as over a value where a direction that carries a dipole is too flat to resolve. The permittivity between two fields is the change in electric displacement over the change in field, each applied to the relaxed cell. An axis's soft mode is the lowest transverse vibration that gives at least a tenth of the ions' permittivity along it, or else the one that gives most. Where several give about a tenth, a slight change in the forces can change which that is. A negative frequency is an imaginary one. A polar distortion is one that allows a polarisation which the ions on their ideal sites wouldn't, and may be only a dopant's off-centring. Shifts are from the nearest ideal sites, less the anions' mean shift. Their polarisation has no part from the electrons, and includes that of the atoms that move around a dopant or vacancy, which isn't ferroelectricity. Space groups hold within 0.012 Å, and coordinations are Hoppe's effective ones. A cell's framework is the bonds of the cations on Ti's sites, up to 1.3 times each one's mean length. The cell counts as its phase while it keeps most of the ideal framework's bonds, gains few others, and keeps roughly its shape, so it may be tilted, distorted, or rebuilt around a dopant.", "known_errors": ["Against measurements, where the first method is judged by marks that were set beforehand. In these checks alone, a cell with any polar distortion counts as having a 1/ε of 0, since none of the measured crystals is ferroelectric.", "1/ε of titanates and KTaO₃ at room temperature, in r²SCAN+rVV10, PBEsol and the LDA: 5 values are off by a mean 46%, 61% and 32%, or with signs −43%, −61% and −12% (mark 20%). That misses. Scored again afterwards, with each polar cell's own permittivity: 5 values are off by a mean 36%, 42% and 32%, or with signs −33%, −41% and −12%.", "1/ε of rutile, titanates and BaZrO₃ under 50 K, in r²SCAN+rVV10, PBEsol and the LDA: 6 values are off by a mean 32%, 49% and 31%, or with signs −27%, −49% and −2.7% (mark 20%). That misses.", "1/ε between undoped oxides or their axes, in r²SCAN+rVV10, PBEsol and the LDA: 20 changes are off by 23%, 24% and 26% of their mean size (mark 50%); the sign is right in 20, 20 and 20 of 20 (mark 80%). That passes. Scored again afterwards, with each polar cell's own permittivity: 20 changes are off by 24%, 26% and 26% of their mean size; the sign is right in 20, 19 and 20 of 20.", "1/ε with doping or alloying, in rutile, perovskites and MgO, where Al in rutile has only a sign, in r²SCAN+rVV10, PBEsol and the LDA: 7 changes are off by 132%, 122% and 136% of their mean size (mark 50%); the sign is right in 8, 5 and 7 of 10 (mark 80%). That misses. Scored again afterwards, with each polar cell's own permittivity: 7 changes are off by 62%, 72% and 63% of their mean size; the sign is right in 8, 6 and 7 of 10.", "Whether a crystal, alloy or strained film is ferroelectric when cold, in r²SCAN+rVV10, PBEsol and the LDA: it's right in 17, 15 and 17 of 19 (mark 80%). That passes.", "SrTiO₃'s permittivity between ±1 MV/cm at room temperature, from a fit that is probably extrapolated, and which of two directions in rutile a field lowers more, in r²SCAN+rVV10, PBEsol and the LDA: 1 value is off by 39%, 54% and 17%, or with signs 39%, 54% and 17% (mark 30%); the sign is right in 1, 1 and 1 of 1 (mark 100%). That misses.", "Undoped oxides' soft modes at room temperature, in r²SCAN+rVV10, PBEsol and the LDA: 11 values are off by a mean 17%, 27% and 15%, or with signs −14%, −27% and −9% (mark 15%). That misses.", "Undoped oxides' lattice constants at room temperature, in r²SCAN+rVV10, PBEsol and the LDA: 12 values are off by a mean 0.2%, 0.3% and 1.2%, or with signs −0.2%, −0.3% and −1.2% (mark 0.5%). That passes.", "Undoped oxides' optical permittivity, which for the first method is PBEsol's on its structure, in r²SCAN+rVV10, PBEsol and the LDA: 7 values are off by a mean 15%, 16% and 15%, or with signs 15%, 16% and 15% (mark 10%). That misses.", "Undoped oxides' gaps, mostly optical ones, in HSE06, the dielectric-dependent hybrid, r²SCAN+rVV10, PBEsol and the LDA: 18 values are off by a mean 8%, 6%, 29%, 42% and 40%, or with signs −2.6%, 3.0%, −29%, −42% and −40% (mark 10%); 11 changes are off by 38%, 20%, 38%, 48% and 43% of their mean size (mark 50%); the sign is right in 10, 11, 10, 9 and 10 of 11 (mark 80%). That passes.", "Undoped SrTiO₃ is slightly ferroelectric here in r²SCAN+rVV10 and PBEsol, but not in the LDA, so a change that undoes this can raise its permittivity. The real crystal isn't polar even when cold, because of its ions' quantum motion, which is left out here.", "A ferroelectric cell's permittivity is that of one frozen domain. So a dopant or strain that makes it more polar can lower it here, and yet raise it at room temperature, by bringing the Curie point nearer. No such permittivity has a check against measurements.", "A finer k-mesh moved a soft mode's force constant by up to 0.1 eV/Å² in rutile, anatase and SrTiO₃, which is about 3% of a permittivity of 100, and 30% of one of 1,000. Equivalent axes can differ by as much. Four cases were repeated whole on finer meshes, which moved their gaps by under 1%.", "In the first 63 repeats in Quantum ESPRESSO, with other potentials, PBEsol's 1/ε differed by a median 3%. Soft crystals differed more: KTaO₃'s permittivity was about 330 here and 2,500 there, and BaO's 109 and 75.", "A doped cell is one arrangement, and not an average over them. So the arrangement, and the cell's shape, can decide the sign of a change, and of a trend with the share.", "The learned potential slightly favours polar forms. Of the first 135 cells that were searched again from another seed, two ended lower, by 1 and 4 meV per formula unit. "], "doubts": ["Some of these results are doubtful; see the notes after them."], "static_permittivity_along_a_b_c": {"r²SCAN+rVV10": [142, 142, 144], "PBEsol": [133, 133, 156], "LDA": [286, 286, 351]}, "mean_static_permittivity": {"r²SCAN+rVV10": 142, "PBEsol": 141, "LDA": 308}, "principal_static_permittivities": {"r²SCAN+rVV10": [79.5, 174, 174], "PBEsol": [78.2, 164, 181], "LDA": [179, 349, 396]}, "optical_permittivity_along_a_b_c": {"PBEsol on the r²SCAN+rVV10 structure": [6.15, 6.15, 6.19], "PBEsol": [6.12, 6.12, 6.18], "LDA": [6.32, 6.32, 6.35]}, "along c (the most polarisable axis in PBEsol)": {"static_permittivity's_numerical_range": {"r²SCAN+rVV10": [136, 153], "PBEsol": [146, 167], "LDA": [308, 409]}, "permittivity_between_fields_of_±1_MV_per_cm": {"r²SCAN+rVV10": 261, "PBEsol": 266, "LDA": 240}, "polarisation_gained_in_each_field_uC_per_cm2": {"r²SCAN+rVV10": [38.25, 7.83], "PBEsol": [38.67, 8.22], "LDA": [11.65, 30.62]}, "energy_stored_in_each_field_J_per_cm3": {"r²SCAN+rVV10": [3.74, 3.43], "PBEsol": [3.81, 3.53], "LDA": [4.52, 5.51]}}, "soft_mode_along_a_b_c_per_cm": {"r²SCAN+rVV10": [102, 102, 98], "PBEsol": [93, 93, 91], "LDA": [80, 80, 72]}, "its_share_of_the_ions'_permittivity": {"r²SCAN+rVV10": [0.2, 0.2, 0.16], "PBEsol": [0.13, 0.13, 0.22], "LDA": [0.44, 0.44, 0.25]}, "the_cell's_lowest_and_highest_optical_vibration_per_cm": {"PBEsol": [75, 808]}, "gap_eV": {"r²SCAN+rVV10": 2.46, "PBEsol": 2.07, "LDA": 1.92, "HSE06": 3.57, "dielectric-dependent hybrid": 3.52}, "dielectric-dependent_hybrid's_share_of_exact_exchange": 0.162, "space_group": {"r²SCAN+rVV10": "Cm, with a polar distortion", "PBEsol": "Cm, with a polar distortion", "LDA": "Cm, with a polar distortion"}, "a_b_c_A": {"r²SCAN+rVV10": [3.937, 3.937, 3.936], "PBEsol": [3.93, 3.93, 3.927], "LDA": [3.891, 3.891, 3.888]}, "angles_deg": {"r²SCAN+rVV10": [89.9, 89.9, 89.9], "PBEsol": [89.9, 89.9, 89.9], "LDA": [90.0, 90.0, 90.0]}, "volume_per_formula_unit_A3": {"r²SCAN+rVV10": 61.02, "PBEsol": 60.66, "LDA": 58.87}, "mean_polar_shift_of_Ti_along_a_b_c_A": {"r²SCAN+rVV10": [-0.067, -0.067, -0.066], "PBEsol": [-0.072, -0.072, -0.066], "LDA": [-0.045, -0.045, 0.038]}, "polarisation_of_the_ions'_shifts_by_formal_charges_uC_per_cm2": {"r²SCAN+rVV10": 16.3, "PBEsol": 17.6, "LDA": 11.1}, "mean_angle_at_the_anions_that_join_octahedra_deg": {"r²SCAN+rVV10": 174.6, "PBEsol": 174.3, "LDA": 176.3}, "what_explains_them_in_r²SCAN+rVV10": {"by_element": {"Ba": {"mean_bond_A": 2.815, "shortest_bond_A": 2.747, "coordination": 11.9, "largest_shift_A": 0.06, "mean_PBEsol_born_charge_along_a_b_c_e": [2.78, 2.78, 2.75]}, "Sr": {"mean_bond_A": 2.759, "shortest_bond_A": 2.678, "coordination": 11.8, "largest_shift_A": 0.09, "mean_PBEsol_born_charge_along_a_b_c_e": [2.57, 2.57, 2.58]}, "Ti": {"mean_bond_A": 1.953, "shortest_bond_A": 1.873, "coordination": 5.7, "largest_shift_A": 0.14, "mean_PBEsol_born_charge_along_a_b_c_e": [6.81, 6.81, 6.84]}, "O": {"largest_shift_A": 0.07, "mean_PBEsol_born_charge_along_a_b_c_e": [-3.15, -3.15, -3.16]}}, "framework's_bonds": {"ideal": 48, "lost": 0, "new": 0}, "valence_edge": {"over_the_mean_potential_at_the_oxygen_cores_eV": 122.16, "elements'_shares": {"O": 0.99}}, "conduction_edge": {"over_the_mean_potential_at_the_oxygen_cores_eV": 124.63, "elements'_shares": {"Ti": 0.92, "O": 0.06}}}, "changes": {"from": "perovskite SrTiO₃, stress-free", "1000 over the mean static permittivity": {"r²SCAN+rVV10": 5.5, "PBEsol": 4.0, "LDA": 1.7, "methods_agree_on_the_sign": "yes"}, "the permittivity between fields of ±1 MV/cm along the most polarisable axis": {"r²SCAN+rVV10": 22.0, "PBEsol": -1.0, "LDA": 45.0, "methods_agree_on_the_sign": "too close to tell"}, "the gap, in eV": {"r²SCAN+rVV10": 0.08, "PBEsol": -0.05, "LDA": -0.06, "HSE06": 0.08, "dielectric-dependent hybrid": 0.1, "methods_agree_on_the_sign": "no"}}, "second_code": {"method": "PBEsol in Quantum ESPRESSO 7.5, with PseudoDojo's norm-conserving potentials at 100 Ry, on VASP's PBEsol structure and k-points. It has its own optical permittivity, Born charges and forces, with the ions free only along VASP's responses to fields. A negative inverse means that this structure is unstable there.", "1000_over_each_principal_static_permittivity": {"VASP": [5.5, 6.1, 12.8], "Quantum ESPRESSO": [5.9, 6.5, 13.0]}, "mean_optical_permittivity": {"VASP": 6.14, "Quantum ESPRESSO": 6.07}, "its_pressure_less_VASP's_GPa": -0.2}, "r²SCAN+rVV10_structure": {"cell_A": [[7.874, 0.005, 0.005], [0.005, 7.874, 0.005], [0.005, 0.005, 7.873]], "fractional_positions": {"Ba": "0.9982 0.9982 0.9981; 0.4981 0.9981 0.9981; 0.4982 0.4982 0.9981", "Sr": "0.9967 0.9961 0.4968; 0.9962 0.4962 0.9955; 0.9966 0.4966 0.4970; 0.4960 0.9960 0.4967; 0.4961 0.4967 0.4968", "Ti": "0.2426 0.2458 0.2483; 0.2434 0.2459 0.7405; 0.2428 0.7428 0.2483; 0.2434 0.7434 0.7408; 0.7453 0.2453 0.2485; 0.7457 0.2457 0.7401; 0.7458 0.7426 0.2483; 0.7459 0.7434 0.7405", "O": "0.2483 0.2552 0.0044; 0.0032 0.2552 0.2575; 0.2512 0.0038 0.2593; 0.2515 0.2545 0.5026; 0.0032 0.2560 0.7481; 0.2513 0.0037 0.7449; 0.2483 0.7483 0.0043; 0.0031 0.7503 0.2589; 0.2503 0.5031 0.2589; 0.2526 0.7526 0.5026; 0.0032 0.7498 0.7467; 0.2498 0.5032 0.7467; 0.7551 0.2551 0.0045; 0.5038 0.2531 0.2599; 0.7531 0.0038 0.2599; 0.7554 0.2554 0.5026; 0.5037 0.2534 0.7444; 0.7534 0.0037 0.7444; 0.7552 0.7483 0.0044; 0.5038 0.7512 0.2593; 0.7552 0.5032 0.2575; 0.7545 0.7515 0.5026; 0.5037 0.7513 0.7449; 0.7560 0.5032 0.7481"}}, "notes_on_the_results": {"doubts": ["The functionals differ more than twofold on the static permittivity along c (the most polarisable axis in PBEsol).", "In r²SCAN+rVV10, PBEsol and the LDA a field of 1 MV/cm seems to switch the cell to another polarisation or form, which may even lie slightly lower, so the permittivity between the fields includes that jump, and may not be reversible.", "In r²SCAN+rVV10, PBEsol and the LDA the cell is polar, so its permittivity may be a frozen ferroelectric's, and far from that at room temperature."]}, "run_times": ["a search with the learned potential PET-MAD, 3 runs (20 to 40 atoms): 81 to 201 s each on 16 vCPUs (AMD EPYC).", "PBEsol permittivity and Born charges by perturbation theory in Quantum ESPRESSO (40 atoms): 2,257 s on 32 vCPUs (AMD EPYC).", "PBEsol forces on displaced atoms in Quantum ESPRESSO, 3 runs (40 atoms): 516 to 589 s each on 32 vCPUs (AMD EPYC)."]}